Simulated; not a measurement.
{"material": "amorphous SiO₂/largely crystalline HfO₂ with an oxide layer of 50% Al and 50% P", "family": "dipole layers between amorphous silica and largely crystalline hafnia", "design": {"dopant": "P", "codopant": "Al", "share": 50}, "added_cations_1e14_per_cm2": {"Al": 3.63, "P": 3.63}, "method": "Learned potentials made this structure. NEP89 quenched the two films, and PET-MAD relaxed them, and then, with every mass set to 25 u, melted the middle of the stack at 5000 K, held it at 3200 K for 4.5 ps, cooled it to 1400 K in 9 ps and then to 100 K, and relaxed it. r²SCAN at 500 eV (PAW, Γ point, dipole correction) then relaxed it for up to 12 steps, towards 0.12 eV/Å. Atoms tagged 0 stayed where the potentials put them, and those tagged 2 moved as one body. The undoped stacks' and crystalline oxides' values were calculated beforehand in the DFT code, with the same PAW files. A threshold shift is the vacuum step of a blank, which is the same stack with a layer of HfO₂, less this stack's. In trials with P alone, no chain of bonds joined the silica to the hafnia in 3 of 16 cells. The shift of such a cell is that of two separate faces with the oxide between them, and not of a bonded gate stack.", "check_against_measurements": "This method missed its check: for six elements, differences between mean shifts were 0.32 V off, where 0.25 was allowed and predicting no change gives 0.44. That supports a large change's direction, and not its size. The other quantities are unchecked. Measured with Al alone, in other stacks: +40 mV for each 10¹⁴/cm² (Suarez-Segovia et al., IEEE Electron Device Letters), and +0.12 V for 0.56 nm of its oxide (Zheng et al., IEEE Transactions on Electron Devices, 2022). No measured shift was compared for P.", "limits": "There is no silicon channel, gate metal or fixed charge, and the layer was put at the interface by hand. The potentials have no explicit long-range electrostatics. PET-MAD's energies favour large dipoles more than r²SCAN's do, so it probably exaggerates differences between layers. The slab's free faces can set its gap. The melt's height is fixed by an assumed volume for each oxide, which the added thickness mostly repeats.", "note": "This is one small glass. Its step scatters from glass to glass by 0.6 to 1.2 V, depending on the layer, so only the mean of many is a prediction. A state's shares are as the DFT code divides it among the atoms, and another division would give other shares.", "zero_of_the_shifts": "The blank only adds HfO₂ to HfO₂, which should shift nothing, yet its vacuum step lies 0.26 ± 0.05 V from that of the stack with no layer, for an unknown cause. So the zero of these shifts is unsure by about that much, and those from the blank were mostly more negative than the measured ones. This layer's mean shift is negative from the blank and positive from the stack with no layer, so the calculation doesn't show which way it moves a threshold.", "threshold_shift_of_all_cells_V": {"mean": -0.025, "standard_error": 0.11, "cells": 124, "mean_from_the_stack_with_no_layer": 0.246}, "r2SCAN": {"vacuum_step_hafnia_less_silica_eV": -0.197, "slab_gap_eV": 4.362, "highest_filled_state_shares": {"O": 0.95, "Si": 0.0, "Hf": 0.05, "Al": 0.0, "P": 0.0}, "lowest_empty_state_shares": {"O": 0.4, "Si": 0.0, "Hf": 0.59, "Al": 0.0, "P": 0.0}, "threshold_shift_V": -0.577, "largest_force_left_eV_per_angstrom": 0.065, "dopants": {"Al": {"effective_coordination_number": 3.93, "oxygen_bond_angstrom": 1.755, "share_of_its_oxygens_on_Si": 0.12, "share_of_its_oxygens_on_Hf": 0.5}, "P": {"effective_coordination_number": 3.95, "oxygen_bond_angstrom": 1.533, "share_of_its_oxygens_on_Si": 0.13, "share_of_its_oxygens_on_Hf": 0.4}}, "Si_O_Si_bridges": 45, "oxygens_on_one_Si": 6, "O_O_bonds": 0}, "structure_from_the_learned_potentials": {"cell_angstrom": [10.5, 10.5, 30.0], "elements": "O O O O O O Si O O O O Si O Si O O O O O O Si Si O O O Si O O Si Si O O Si O O O Si Si O O O Si O Si O Si O O O O O Si Si Si O O Si Si O Si O Si O Si O O O Si O O O Si O O O Hf O O O Hf Hf Hf O O O Hf Hf O O O O O O O O O O O Hf O O Hf O Hf O Hf O O Hf Hf O O Hf O O Hf Hf Hf O O O O O Hf Hf Hf O O O O O O Hf O O O Hf Hf O O Hf Hf O O O O Al P P Al O O P O Al O O Al O O O P O O O O O O", "tags": "100011010110110101000100011010111101001101001011100110001101101100100010121122221211212212122221111112212112212121122112222121111212211211122212111111111111111111111111", "positions_angstrom": [[10.328, 5.681, 13.082], [0.661, 9.747, 8.423], [6.392, 0.08, 6.158], [7.056, 6.276, 8.048], [9.72, 1.261, 11.986], [6.613, 4.514, 10.038], [3.548, 4.322, 8.67], [1.902, 1.187, 12.438], [1.014, 5.761, 5.8], [1.724, 9.272, 10.755], [5.998, 7.964, 12.983], [2.032, 4.522, 6.099], [3.856, 7.363, 11.548], [6.891, 9.175, 10.141], [0.21, 8.219, 6.305], [8.55, 2.119, 9.747], [8.786, 9.761, 7.148], [3.493, 5.382, 9.87], [6.623, 9.384, 8.572], [3.448, 2.837, 9.317], [7.683, 5.137, 8.979], [4.764, 8.608, 12.106], [4.848, 4.446, 7.701], [6.923, 8.059, 6.223], [3.56, 4.6, 5.447], [10.165, 6.583, 9.734], [2.425, 5.278, 12.475], [0.083, 6.417, 8.212], [1.535, 10.386, 9.613], [8.781, 2.547, 8.172], [7.316, 7.741, 10.776], [1.189, 4.01, 14.474], [0.781, 8.066, 11.19], [3.887, 9.603, 12.967], [0.452, 0.403, 6.045], [0.66, 3.445, 11.86], [10.4, 6.648, 6.601], [6.131, 1.59, 6.726], [1.065, 6.521, 10.625], [8.633, 7.73, 13.27], [1.228, 3.154, 5.65], [1.041, 4.59, 12.968], [7.602, 1.926, 7.285], [0.953, 1.858, 6.611], [9.89, 8.099, 10.305], [5.069, 4.354, 6.094], [8.881, 5.662, 9.982], [5.481, 9.472, 10.894], [6.775, 3.339, 12.461], [2.431, 1.623, 7.221], [10.278, 2.245, 7.665], [0.72, 1.838, 11.631], [8.494, 1.053, 10.973], [3.51, 1.493, 8.413], [5.62, 2.829, 5.774], [5.017, 1.381, 7.879], [7.357, 7.335, 12.364], [6.381, 4.694, 11.637], [8.871, 6.285, 6.115], [3.563, 5.771, 11.445], [0.872, 1.292, 10.085], [7.275, 6.494, 6.456], [7.341, 5.729, 12.365], [10.142, 7.202, 13.629], [2.263, 4.556, 7.711], [8.531, 4.134, 8.04], [8.201, 10.111, 10.376], [10.399, 9.663, 6.978], [6.222, 5.468, 5.701], [3.064, 0.186, 9.222], [0.653, 8.144, 12.775], [7.186, 9.444, 7.037], [9.709, 4.359, 19.587], [4.019, 10.237, 24.54], [8.914, 1.003, 18.843], [9.337, 8.102, 20.548], [9.255, 2.59, 22.539], [7.515, 7.797, 24.495], [7.521, 10.24, 24.543], [5.766, 3.838, 24.123], [5.712, 2.558, 20.41], [7.518, 1.179, 23.018], [3.418, 1.4, 14.625], [7.589, 1.378, 20.954], [4.017, 2.544, 24.49], [2.364, 2.289, 20.357], [4.021, 6.424, 23.017], [9.268, 0.06, 22.729], [5.715, 1.294, 16.612], [4.016, 4.987, 24.548], [0.474, 1.677, 20.821], [2.261, 2.584, 22.538], [0.521, 4.984, 24.553], [9.263, 7.838, 22.537], [5.77, 0.061, 22.726], [10.467, 2.611, 17.393], [4.86, 4.957, 11.987], [1.887, 4.128, 20.04], [0.92, 5.598, 19.204], [7.306, 3.726, 20.022], [0.312, 9.382, 20.45], [5.771, 9.089, 24.115], [5.764, 2.587, 22.535], [0.951, 4.018, 16.436], [7.516, 4.989, 24.552], [8.013, 5.437, 19.24], [4.992, 4.96, 16.809], [0.511, 2.542, 24.493], [9.265, 3.839, 24.127], [5.526, 7.729, 20.296], [5.77, 5.308, 22.733], [2.558, 0.703, 19.039], [7.518, 6.427, 23.023], [4.02, 9.012, 19.487], [5.989, 0.996, 19.185], [2.272, 9.086, 24.116], [0.522, 6.421, 23.02], [9.244, 2.534, 20.339], [4.318, 3.222, 19.116], [2.277, 7.833, 22.531], [7.511, 2.546, 24.496], [4.025, 7.795, 24.488], [9.27, 5.312, 22.741], [1.816, 9.314, 19.248], [4.018, 1.175, 23.015], [10.304, 7.732, 17.084], [2.346, 4.859, 17.602], [7.504, 6.586, 20.832], [1.478, 7.471, 18.431], [0.527, 7.792, 24.487], [7.558, 9.112, 20.225], [2.27, 5.306, 22.73], [9.269, 9.09, 24.121], [0.301, 6.576, 20.871], [10.48, 5.569, 17.203], [0.519, 10.233, 24.546], [9.917, 0.764, 17.023], [4.612, 10.484, 18.148], [4.248, 6.528, 20.895], [2.266, 0.058, 22.727], [0.517, 1.174, 23.02], [2.267, 3.838, 24.123], [4.082, 1.483, 21.019], [5.771, 7.836, 22.531], [6.066, 9.228, 17.808], [0.522, 9.667, 17.663], [3.43, 0.745, 13.018], [6.742, 0.874, 15.602], [6.155, 5.887, 17.15], [7.002, 8.69, 16.438], [0.032, 7.394, 15.159], [4.82, 1.727, 12.399], [6.246, 1.947, 12.783], [6.608, 9.913, 15.178], [3.796, 3.904, 17.607], [6.026, 6.437, 18.629], [7.186, 1.037, 12.011], [7.511, 0.2, 19.583], [7.462, 5.087, 17.278], [8.198, 1.189, 15.974], [6.322, 7.044, 16.168], [2.645, 1.206, 15.906], [8.705, 8.927, 16.736], [2.858, 2.576, 16.688], [6.489, 1.788, 14.304], [1.144, 1.004, 15.728], [3.265, 10.498, 16.63], [9.218, 7.086, 18.78]]}, "structure_after_r2SCAN": {"cell_angstrom": [10.5, 10.5, 30.0], "elements": "O O O O O O Si O O O O Si O Si O O O O O O Si Si O O O Si O O Si Si O O Si O O O Si Si O O O Si O Si O Si O O O O O Si Si Si O O Si Si O Si O Si O Si O O O Si O O O Si O O O Hf O O O Hf Hf Hf O O O Hf Hf O O O O O O O O O O O Hf O O Hf O Hf O Hf O O Hf Hf O O Hf O O Hf Hf Hf O O O O O Hf Hf Hf O O O O O O Hf O O O Hf Hf O O Hf Hf O O O O Al P P Al O O P O Al O O Al O O O P O O O O O O", "tags": "100011010110110101000100011010111101001101001011100110001101101100100010121122221211212212122221111112212112212121122112222121111212211211122212111111111111111111111111", "positions_angstrom": [[10.299, 5.704, 13.094], [0.661, 9.747, 8.423], [6.392, 0.08, 6.158], [7.056, 6.276, 8.048], [9.668, 1.237, 11.985], [6.626, 4.5, 10.055], [3.548, 4.322, 8.67], [1.841, 1.192, 12.486], [1.014, 5.761, 5.8], [1.682, 9.294, 10.774], [5.938, 7.95, 12.961], [2.032, 4.522, 6.099], [3.761, 7.372, 11.56], [6.852, 9.168, 10.147], [0.21, 8.219, 6.305], [8.546, 2.112, 9.737], [8.786, 9.761, 7.148], [3.469, 5.392, 9.858], [6.623, 9.384, 8.572], [3.448, 2.837, 9.317], [7.683, 5.137, 8.979], [4.7, 8.602, 12.098], [4.848, 4.446, 7.701], [6.923, 8.059, 6.223], [3.56, 4.6, 5.447], [10.16, 6.597, 9.735], [2.381, 5.236, 12.464], [0.083, 6.417, 8.212], [1.528, 10.397, 9.621], [8.781, 2.547, 8.172], [7.283, 7.733, 10.773], [1.143, 4.018, 14.508], [0.741, 8.085, 11.209], [3.848, 9.615, 12.958], [0.452, 0.403, 6.045], [0.574, 3.437, 11.904], [10.4, 6.648, 6.601], [6.131, 1.59, 6.726], [1.051, 6.546, 10.638], [8.579, 7.742, 13.276], [1.228, 3.154, 5.65], [0.989, 4.586, 13.001], [7.602, 1.926, 7.285], [0.953, 1.858, 6.611], [9.862, 8.111, 10.3], [5.069, 4.354, 6.094], [8.88, 5.67, 9.976], [5.422, 9.443, 10.869], [6.68, 3.373, 12.559], [2.431, 1.623, 7.221], [10.278, 2.245, 7.665], [0.668, 1.833, 11.66], [8.441, 1.06, 10.969], [3.51, 1.493, 8.413], [5.62, 2.829, 5.774], [5.017, 1.381, 7.879], [7.313, 7.336, 12.366], [6.351, 4.698, 11.653], [8.871, 6.285, 6.115], [3.507, 5.774, 11.442], [0.869, 1.303, 10.108], [7.275, 6.494, 6.456], [7.322, 5.731, 12.367], [10.086, 7.216, 13.658], [2.263, 4.556, 7.711], [8.531, 4.134, 8.04], [8.153, 10.106, 10.408], [10.399, 9.663, 6.978], [6.222, 5.468, 5.701], [3.064, 0.186, 9.222], [0.592, 8.165, 12.794], [7.186, 9.444, 7.037], [9.689, 4.3, 19.657], [4.002, 10.198, 24.634], [8.904, 0.949, 18.92], [9.318, 8.035, 20.634], [9.239, 2.551, 22.632], [7.499, 7.758, 24.588], [7.504, 10.2, 24.637], [5.75, 3.799, 24.216], [5.699, 2.49, 20.488], [7.501, 1.14, 23.111], [3.376, 1.34, 14.689], [7.574, 1.322, 21.041], [4.0, 2.505, 24.584], [2.338, 2.241, 20.454], [4.005, 6.385, 23.11], [9.252, 0.021, 22.823], [5.712, 1.24, 16.637], [3.999, 4.948, 24.642], [0.451, 1.636, 20.916], [2.245, 2.545, 22.631], [0.505, 4.944, 24.646], [9.247, 7.799, 22.631], [5.754, 0.022, 22.819], [10.424, 2.562, 17.449], [4.832, 5.001, 11.965], [1.878, 4.082, 20.136], [0.894, 5.532, 19.284], [7.298, 3.68, 20.164], [0.278, 9.326, 20.5], [5.754, 9.05, 24.209], [5.748, 2.548, 22.628], [0.913, 3.966, 16.487], [7.5, 4.949, 24.646], [7.983, 5.37, 19.335], [4.938, 4.944, 16.894], [0.495, 2.502, 24.587], [9.249, 3.799, 24.221], [5.506, 7.682, 20.38], [5.753, 5.269, 22.826], [2.509, 0.656, 19.136], [7.502, 6.388, 23.116], [3.989, 8.964, 19.562], [5.992, 0.93, 19.256], [2.255, 9.047, 24.209], [0.505, 6.382, 23.114], [9.224, 2.488, 20.436], [4.324, 3.15, 19.165], [2.261, 7.794, 22.624], [7.494, 2.506, 24.589], [4.009, 7.755, 24.582], [9.253, 5.272, 22.834], [1.784, 9.255, 19.301], [4.001, 1.136, 23.109], [10.267, 7.678, 17.16], [2.3, 4.781, 17.682], [7.49, 6.536, 20.918], [1.438, 7.407, 18.496], [0.51, 7.753, 24.581], [7.538, 9.058, 20.292], [2.253, 5.267, 22.824], [9.252, 9.051, 24.214], [0.276, 6.522, 20.951], [10.455, 5.515, 17.25], [0.503, 10.194, 24.64], [9.875, 0.704, 17.098], [4.588, 10.443, 18.235], [4.243, 6.478, 20.98], [2.25, 0.019, 22.82], [0.501, 1.134, 23.114], [2.251, 3.798, 24.216], [4.068, 1.44, 21.1], [5.754, 7.797, 22.624], [5.989, 9.16, 17.848], [0.508, 9.612, 17.708], [3.369, 0.747, 13.067], [6.735, 0.805, 15.634], [6.134, 5.824, 17.242], [6.971, 8.632, 16.52], [-0.066, 7.395, 15.199], [4.746, 1.746, 12.449], [6.18, 1.956, 12.809], [6.611, 9.837, 15.23], [3.762, 3.85, 17.68], [6.014, 6.401, 18.706], [7.092, 1.108, 11.936], [7.512, 0.152, 19.677], [7.404, 4.97, 17.39], [8.188, 1.142, 15.988], [6.362, 6.962, 16.245], [2.609, 1.16, 15.976], [8.667, 8.899, 16.857], [2.827, 2.535, 16.738], [6.473, 1.684, 14.3], [1.108, 0.964, 15.789], [3.228, 10.468, 16.718], [9.194, 7.015, 18.852]]}, "run_times": ["melt and quench of 2 cells with the learned potential PET-MAD, 64 runs (168 atoms): 2,604 to 7,128 s each on 4 vCPUs (AMD EPYC, Intel Xeon).", "r²SCAN relaxation, 127 runs (168 atoms): 114 to 1,436 s each on 16 vCPUs (AMD EPYC, Intel Xeon).", "HSE06 single point, 4 runs (168 atoms): 409 to 771 s each on 16 vCPUs (AMD EPYC, Intel Xeon)."]}